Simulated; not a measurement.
{"formula": "Au5ZnBi", "space_group": "P4/mmm", "property": "relaxed structure and formation energy", "method": {"name": "r²SCAN", "program": "our DFT code", "known_error": "On alloys and other crystals with few anions or none in our tests, it missed measured formation enthalpies by 0.05 eV per atom and volumes by 1.5% on average. Its competing phases and elements may have used any of our builds. Put on one zero, their energies agreed within 0.13 meV per atom in nine of ten, but about one magnetic run in fifty ended in another state."}, "notes": ["A learned potential took the relaxation's first steps, and DFT finished it. No distortion of lower symmetry was looked for, except any that an order of spins or orbitals brings, so the crystal may be unstable against one.", "The values with spin–orbit coupling rest on a further run, with no atom moved. All the others leave it out. In our tests on six compounds, our DFT code and VASP differed by 0.01 eV per atom on average in the coupling's effect on the formation energy.", "The hull is built from a list of measured and predicted phases of these elements, in the same method. Most of those were relaxed by a learned potential and then loosely by DFT, which in a few left the potential's cell as it was.", "In our tests the cohesive energies of 22 transition metals missed by 0.4 eV per atom on average, and a compound carries its elements' errors in proportion.", "Without spin–orbit coupling, which lowers free atoms of Tl, Pb, Bi and Po, the cohesive energy is too high.", "The states at the Fermi level are averaged over about 0.1 eV.", "A label such as Au1 counts that element's sites, in the structure's order.", "The formation energy is relative to fcc Au, hcp Zn and rhombohedral Bi.", "Our list of phases has no other structure of this formula, so none was compared."], "structure": {"cell": {"a": 3.986, "c": 8.779}, "sites": [["Au", "1a", 0, 0, 0], ["Au", "4i", 0, 0.5, 0.237], ["Zn", "1c", 0.5, 0.5, 0], ["Bi", "1b", 0, 0, 0.5]], "relaxed_in": "r²SCAN", "before_relaxation": {"source": "a calculated one from the Alexandria database", "space_group": "P4/mmm", "cell": {"a": 4.052, "c": 8.766}, "sites": [["Au", "1a", 0, 0, 0], ["Au", "4i", 0, 0.5, 0.238], ["Zn", "1c", 0.5, 0.5, 0], ["Bi", "1b", 0, 0, 0.5]]}}, "values": {"formation_energy_eV_per_atom": -0.021, "energy_above_hull_meV_per_atom": 68, "cohesive_energy_eV_per_atom": 3.0, "band_gap_eV": 0.0, "states_at_fermi_level_per_eV_per_atom": 0.28, "unenhanced_sommerfeld_coefficient_mJ_per_K2_per_mol_of_atoms": 0.67, "density_g_per_cm3": 14.99, "volume_Å3_per_atom": 19.92, "magnetic_order": "none", "formation_energy_with_spin_orbit_eV_per_atom": -0.007, "band_gap_with_spin_orbit_eV": 0.0, "states_at_fermi_level_with_spin_orbit_per_eV_per_atom": 0.27, "dimensions_of_bonding": 3, "is_polar": false, "nearest_neighbours_Å": {"Au–Au": 2.82, "Au–Zn": 2.82, "Au–Bi": 3.05}, "neighbours": {"Au1": "4 Zn at 2.82 Å and 8 Au at 2.88 Å [cuboctahedron]", "Au2": "6 Au (4 at 2.82 and 2 at 2.88 Å), 2 Zn at 2.88 Å and 2 Bi at 3.05 Å", "Zn": "12 Au (4 at 2.82 and 8 at 2.88 Å) [cuboctahedron]", "Bi": "8 Au at 3.05 Å"}, "shortest_distances_of_other_pairs_Å": {"Zn–Zn": 3.99, "Bi–Bi": 3.99}, "lowest_mixture_of_other_formulas": [{"formula": "Au3Zn", "space_group": "Cmce", "share_of_atoms": 0.571, "formation_energy_eV_per_atom": -0.149, "structure_is_from": "the Materials Project"}, {"formula": "AuBi", "space_group": "P6_3/mmc", "share_of_atoms": 0.286, "formation_energy_eV_per_atom": -0.012, "structure_is_from": "Alexandria"}, {"formula": "Au", "share_of_atoms": 0.143}], "energy_above_that_mixture_meV_per_atom": 68}, "notes_on_the_results": {"notes": ["No lower state came from starting with parallel spins."]}, "run_times": {"relaxation_and_ground_state": ["The learned potential PET-MAD, first guess at the structure, which DFT may not use (7 atoms): 8 s on 4 vCPUs (AMD EPYC).", "Our DFT code, r²SCAN single point, 5 runs (7 atoms): from 9 s (216 k-points, light settings) to 20 s (576 k-points) on 4 vCPUs (AMD EPYC), summing to 68 s.", "Our DFT code, r²SCAN relaxation (7 atoms, 294 k-points, 5 steps): 15 s on 4 vCPUs (AMD EPYC).", "Our DFT code, r²SCAN relaxation (7 atoms, 576 k-points, 5 steps): 10 s on 16 vCPUs (AMD EPYC).", "Our DFT code, r²SCAN single point with band energies (7 atoms, 294 k-points, bands at 160 k-points): 17 s on 4 vCPUs (AMD EPYC).", "Our DFT code, r²SCAN single point with density of states (7 atoms, 128 k-points, 1,024-point k-mesh for the density of states): 20 s on 4 vCPUs (AMD EPYC).", "Our DFT code, r²SCAN+SOC single point with density of states (7 atoms, 128 k-points, 1,024-point k-mesh for the density of states): 14 s on 16 vCPUs (AMD EPYC).", "Together these used 15 vCPU-minutes."]}}